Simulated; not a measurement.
{"formula": "Lu3NbO7", "space_group": "P-1", "property": "refractive index and optical absorption", "method": {"name": "r²SCAN by independent particles, moved to HSE06's gap, without excitons, local fields, phonons or spin–orbit coupling", "program": "dft", "known_error": "In our tests on 54 crystals with direct gaps over 1.2 eV, it missed the refractive index measured below the gap by 3% on average, while Abbe numbers were about a quarter too high, and absorption near the edge was often only half the measured."}, "notes": ["r²SCAN puts lutetium's filled 4f level too high, so it may form the valence top here or mix into it, where a real crystal's doesn't.", "The onsets share the error of HSE06's gap. In our tests on 35 oxides of early transition metals to which it gave over 4 eV, HSE06's gap was always wider than the measured one, mostly an edge of absorption, by 1.0 eV on average.", "The remaining notes are on the crystal's structure and ground state.", "In a wide-gap oxide of Ti, V, Nb, Ta, Mo or W, the gap in r²SCAN is typically 0 to 15% below the measured edge of absorption, by our tests."], "structure": {"cell": {"a": 6.228, "b": 6.35, "c": 7.438, "alpha": 73.33, "beta": 89.55, "gamma": 82.2}, "sites": [["Lu", "2i", 0.2651, 0.4609, 0.3851], ["Lu", "2i", 0.2675, 0.4527, 0.8953], ["Lu", "2i", 0.4539, 0.993, 0.749], ["Nb", "1a", 0, 0, 0], ["Nb", "1b", 0, 0, 0.5], ["O", "2i", 0.0729, 0.6614, 0.1104], ["O", "2i", 0.0789, 0.6765, 0.5447], ["O", "2i", 0.0963, 0.9482, 0.7641], ["O", "2i", 0.2937, 0.0687, 0.0204], ["O", "2i", 0.2948, 0.0742, 0.4467], ["O", "2i", 0.4441, 0.3463, 0.6661], ["O", "2i", 0.4632, 0.36, 0.1592]], "relaxed_in": "r²SCAN", "starting_structure": "a guess, made by putting other elements into another crystal's structure, and relaxing or resizing it with learned potentials"}, "values": {"refractive_index_at_long_wavelengths": 2.07, "electronic_permittivity": 4.31, "refractive_index_at_589_nm": 2.12, "refractive_index_at_589_nm_by_polarisation": {"at 25° from c": 2.09, "at 37° from a": 2.11, "at 25° from b": 2.16}, "birefringence_at_long_wavelengths": 0.069, "birefringence_at_589_nm": 0.076, "abbe_number": 33, "onset_of_direct_absorption_at_1_per_μm_eV": 4.62, "onset_above_band_gap_eV": 0.3, "onset_of_direct_absorption_at_10_per_μm_eV": 5.11, "direct_absorption_at_589_nm_per_μm": 0, "efficiency_of_an_ideal_solar_cell_0.5_μm_thick_by_direct_absorption_percent": 0.0}, "ground_state": {"method": "r²SCAN", "program": "dft", "energy_above_hull_meV_per_atom": 27, "magnetic_order": "none"}, "notes_on_the_results": {"notes": ["Every transition is moved up by 1.24 eV, which makes the least direct gap 4.33 eV, as in HSE06. That is also its band gap, to within 0.02 eV.", "The transition across r²SCAN's least direct gap, at Γ, is weak: its Kane energy 2|p|²/m is 0.02 eV, as a mean over polarisations. The first transition at that point whose mean Kane energy is 1 eV or more lies 1.13 eV higher.", "Some polarisation reaches 1 per μm at 4.50 eV, and at 4.71 eV all of them do, a spread of 0.21 eV. The first polarisation lies at 36° from b and the last at 25° from a, 84° apart.", "Up to 11 eV, the mean ε₂, smoothed, has a peak of 3.8 at 6.0 eV."]}, "run_times": {"this_property": ["HSE06 single point with band energies (22 atoms, 18 k-points, bands at 2 k-points): 33 s on 16 vCPUs (AMD EPYC).", "r²SCAN single point with independent-particle optics, 2 runs (22 atoms, 72 k-points): 25 s (1 k-point for the optics, 74 empty bands) and 10 min (102 empty bands) on 16 vCPUs.", "Together these used 3.0 vCPU-hours."]}}